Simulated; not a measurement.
{"formula": "C8H16Au2N8Ni", "space_group": "C2/m", "property": "refractive index and optical absorption", "method": {"name": "r²SCAN+rVV10 by independent particles, moved to HSE06's gap, without excitons, local fields, phonons or spin–orbit coupling", "program": "dft", "known_error": "We have no test on magnets, and in our tests on 54 other crystals with direct gaps over 1.2 eV, it missed the refractive index measured below the gap by 3% on average."}, "notes": ["In a magnet one shift for all transitions is crude, and those within an ion's own shell, which colour many such crystals, are missing. Local fields would lower the index and the absorption most for light polarised perpendicular to its chains. If p, d or f levels of Au form a band edge, spin–orbit coupling mixes them, which can brighten a weak or forbidden transition, though not one that parity forbids, and can shrink the spread between polarisations.", "Spin–orbit coupling, which is left out, narrows the band gap by an estimated 0.09 eV, and may move the onsets by as much.", "HSE06 can open a false gap in a magnetic chalcogenide, pnictide or intermetallic compound of V, Cr, Fe, Co or Ni that is really a metal, or make a real gap far too wide: in one of our tests three times the measured one.", "The onsets share the error of HSE06's gap. In our tests on 44 magnetic insulators of 3d metals, HSE06 missed the measured gap, mostly an edge of absorption, by 0.7 eV on average, and was usually too wide.", "The remaining notes are on the crystal's structure and ground state.", "Without a U, the gap in r²SCAN+rVV10 of a compound with moments on an open d shell can be several times too narrow.", "r²SCAN+rVV10 can choose the wrong magnetic order, or give one to a crystal that really has none."], "caution": "The crystal's structure or ground state is in some doubt; see the notes after the results.", "values": {"refractive_index_at_long_wavelengths": 1.82, "electronic_permittivity": 3.32, "refractive_index_at_589_nm": 1.89, "refractive_index_at_589_nm_by_polarisation": {"at 46° from a": 1.81, "along b": 1.84, "at 15° from c": 2.0}, "birefringence_at_long_wavelengths": 0.129, "birefringence_at_589_nm": 0.194, "abbe_number": null, "onset_of_direct_absorption_at_1_per_μm_eV": 3.17, "onset_above_band_gap_eV": 0.43, "onset_of_direct_absorption_at_10_per_μm_eV": 3.52, "direct_absorption_at_589_nm_per_μm": 0, "efficiency_of_an_ideal_solar_cell_0.5_μm_thick_by_direct_absorption_percent": 4.5}, "structure": {"cell": {"a": 10.17, "b": 12.93, "c": 6.276, "beta": 120.55}, "sites": [["Ni", "2a", 0, 0, 0], ["Au", "2b", 0, 0.5, 0], ["Au", "2d", 0, 0.5, 0.5], ["C", "4h", 0, 0.3468, 0.5], ["C", "4i", 0.2837, 0, 0.9146], ["C", "8j", 0.085, 0.2152, 0.0926], ["N", "4h", 0, 0.2569, 0.5], ["N", "4i", 0.1627, 0, 0.8912], ["N", "8j", 0.1197, 0.121, 0.2443], ["H", "8j", 0.0842, 0.1322, 0.3681], ["H", "8j", 0.1188, 0.2856, 0.2045], ["H", "8j", 0.1479, 0.2115, -0.0056], ["H", "8j", 0.2344, 0.1093, 0.3431]], "relaxed_in": "r²SCAN+rVV10", "starting_structure": "a measured one from the Crystallography Open Database"}, "ground_state": {"method": "r²SCAN+rVV10", "program": "dft", "energy_above_hull_meV_per_atom": 154, "magnetic_order": "ferromagnetic", "kind_of_order_is_decided_in_this_method": false}, "notes_on_the_results": {"notes": ["Every transition is moved up by 1.24 eV, which makes the least direct gap 2.74 eV, as in HSE06. That is also its band gap.", "The transition across r²SCAN+rVV10's least direct gap, at Γ, is weak: its Kane energy 2|p|²/m is 0.17 eV, as a mean over polarisations. The first transition at that point whose mean Kane energy is 1 eV or more lies 0.42 eV higher.", "Direct absorption that is under 1 per μm, but can still matter in a thick piece, begins at the least direct gap of 2.74 eV.", "Some polarisation reaches 1 per μm at 2.79 eV, and at 3.92 eV all of them do, a spread of 1.13 eV. The first polarisation lies along b and the last along b, 0° apart. In between, the strongest absorption falls back to 1.4 per μm, at 3.16 eV.", "Up to 10 eV, the mean ε₂, smoothed, has peaks of 2.6 at 3.7 eV, 0.90 at 5.4 eV, 3.9 at 7.2 eV and 1.9 at 8.6 eV.", "The mean index rises by 0.0654 from 656 to 486 nm, for an Abbe number of 13.6, which doesn't count, since the crystal absorbs at or near those wavelengths.", "Sunlight (AM1.5G) offers 3.6 mA/cm² above the band gap of 2.74 eV, of which a film 500 nm thick on a mirror, with no reflection at its front, absorbs 2.0. With only the radiative loss of a perfect absorber with that gap, a film's efficiency would be 4.5%.", "The remaining notes are on the crystal's structure and ground state.", "Its volume ends 7% smaller than in the measured structure from which it began. The calculation leaves out thermal and zero-point expansion.", "The magnetic order is undecided, since the lowest states are too close to rank with confidence."]}, "run_times": {"this_property": ["HSE06 single point with band energies (35 atoms, 24 k-points, bands at 4 k-points, spin-polarised): 69 s on 16 vCPUs (AMD EPYC).", "r²SCAN+rVV10 single point with independent-particle optics, 2 runs (35 atoms, 128 k-points, spin-polarised): 64 s (1 k-point for the optics, 51 empty bands) and 9.8 min (91 empty bands) on 16 vCPUs (AMD EPYC).", "Together these used 3.2 vCPU-hours."]}}